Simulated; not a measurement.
{"formula": "LiAlH4", "space_group": "I4_1/a", "property": "relaxed structure and formation energy", "method": {"name": "r²SCAN+rVV10", "program": "dft", "known_error": "On layered crystals in our tests, it missed measured formation enthalpies by 0.08 eV per atom and volumes by 1.9% on average. Its competing phases and elements may have used any of our builds. Put on one zero, their energies agreed within 0.13 meV per atom in nine of ten, but about one magnetic run in fifty ended in another state."}, "notes": ["A learned potential took the relaxation's first steps, and DFT finished it. No distortion of lower symmetry was looked for, except any that an order of spins or orbitals brings, so the crystal may be unstable against one.", "The hull is built from a list of measured and predicted phases of these elements, in the same method. Most of those were relaxed by a learned potential and then loosely by DFT, which in a few left the potential's cell as it was.", "The formation energy leaves out zero-point energy, which matters with so much hydrogen.", "The formation energy is relative to bcc Li, fcc Al and H₂ molecules.", "The relaxed crystal is itself among the listed phases, one from the Materials Project.", "The gap in r²SCAN+rVV10 is typically 20 to 30% too narrow, by our tests."], "structure": {"origin_choice": 2, "cell": {"a": 4.545, "c": 10.203}, "sites": [["Li", "4a", 0, 0.25, 0.125], ["Al", "4b", 0, 0.25, 0.625], ["H", "16f", 0.1745, 0.0036, 0.292]], "relaxed_in": "r²SCAN+rVV10", "before_relaxation": {"source": "a calculated one from the Materials Project", "space_group": "C2/c", "cell": {"a": 6.401, "b": 10.427, "c": 4.519, "beta": 134.05}, "sites": [["Li", "4e", 0, 0.1387, 0.25], ["Al", "4e", 0, 0.6235, 0.25], ["H", "8f", 0.1713, 0.2926, 0.1748], ["H", "8f", 0.2463, 0.045, 0.182]]}}, "values": {"formation_energy_eV_per_atom": -0.201, "energy_above_hull_meV_per_atom": 35, "cohesive_energy_eV_per_atom": 2.65, "band_gap_eV": 4.47, "gap_is_direct": true, "least_direct_gap_eV": 4.47, "density_g_per_cm3": 1.2, "volume_Å3_per_atom": 8.78, "magnetic_order": "none", "dimensions_of_bonding": 3, "is_polar": false, "nearest_neighbours_Å": {"Al–H": 1.64, "Li–H": 2.04}, "neighbours": {"Li": "8 H (4 at 2.04 and 4 at 2.19 Å) [LiH₈ triangular dodecahedron]", "Al": "4 H at 1.64 Å [AlH₄ tetrahedron, angles 106 to 118°]", "H": "1 Al at 1.64 Å and 2 Li at 2.04 and 2.19 Å"}, "shortest_distances_of_other_pairs_Å": {"Li–Al": 3.21, "Li–Li": 3.42, "Al–Al": 3.42}, "lowest_mixture_of_other_formulas": [{"formula": "Li3AlH6", "space_group": "R-3", "share_of_atoms": 0.556, "formation_energy_eV_per_atom": -0.348, "structure_is_from": "the Materials Project"}, {"formula": "AlH3", "space_group": "R-3c", "share_of_atoms": 0.444, "formation_energy_eV_per_atom": -0.079, "structure_is_from": "the Materials Project"}], "energy_above_that_mixture_meV_per_atom": 27}, "measured": ["Measured on LiAlH4 (P21/c): cohesive energy 1472.7 kJ/mol, or 2.5439 eV per atom (298 K).", "Measured on LiAlH4 (P21/c): cohesive energy 1472.7 kJ/mol (298 K).", "Measured on LiAlH4 (monoclinic, P21/c): density 0.917 g/cm³.", "Measured on LiAlH4 (monoclinic, P21/c): density 0.9 g/cm³.", "Measured on LiAlH4 (P21/c): formation enthalpy -117.2 kJ/mol (298 K).", "Measured on LiAlH4 (P21/c): formation enthalpy -120 kJ/mol (298 K, thermochemical tables).", "Measured on LiAlH4 (P21/c): formation enthalpy -116.3 kJ/mol (298.15 K).", "Measured on LiAlH4 (P21/c): volume 11.47 Å³/atom (diffraction)."], "notes_on_the_results": {"notes": ["The crystal's relaxation began in space group C2/c with 12 atoms in the primitive cell, and ended within 0.03 Å of the higher symmetry of space group I4_1/a.", "Through its 8 H, Li shares edges with 4 Li, and corners with 8 Al. Through its 4 H, Al shares corners with 8 Li.", "The crystal lies 35 meV per atom above another structure of this formula, one from our own calculations in space group P2_1/c. That structure has a formation energy of −0.236 eV per atom and 8.4 Å³ per atom, and is listed with 12 atoms in its primitive cell. On its own mesh of k-points, that structure's gap is 4.2 eV in r²SCAN+rVV10.", "No moments survive from a start with parallel spins.", "The band gap is direct, at a point near k = (0, 0, 0.25). The valence bands are as high at Γ, to within 0.01 eV. Here k is in the reciprocal axes of the conventional cell."]}, "run_times": {"relaxation_and_ground_state": ["r²SCAN+rVV10 single point (12 atoms, 75 k-points, spin-polarised): 9 s on 4 vCPUs (AMD EPYC).", "r²SCAN+rVV10 relaxation, 3 runs (12 atoms): from 6 s (75 k-points, 2 steps) to 7 s (360 k-points, 2 steps) on 16 vCPUs (AMD EPYC), summing to 20 s.", "r²SCAN+rVV10 single point with band energies (12 atoms, 75 k-points, bands at 174 k-points): 6 s on 16 vCPUs (AMD EPYC).", "r²SCAN+rVV10 single point with band energies, 3 runs (12 atoms, 75 k-points): from 6 s (bands at 33 k-points) to 7 s (bands at 23 k-points) on 4 vCPUs (AMD EPYC), summing to 19 s.", "Together these used 8.8 vCPU-minutes."]}}